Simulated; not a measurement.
{"formula": "In2Rh3O8", "space_group": "C2/m", "property": "magnetic moments under pressure", "method": {"name": "r²SCAN, from cells of slightly less and more volume with the shape and atoms relaxed, at 0 K", "program": "dft", "known_error": "In our tests of r²SCAN on three strongly magnetic metals, the net moment's fall with pressure was within 12% of the measured one in two of them, but three times too small in YFe₂, and in 29 crystals whose d ln m/d ln V was 1 or more, another meta-GGA found no magnetic order in half, and typically differed by a factor of two in the rest."}, "notes": ["The remaining notes are on the crystal's structure and ground state.", "Without a U, r²SCAN can turn an insulating oxide or halide with moments into a metal.", "r²SCAN can give a metal moments that are too large, or that the real one lacks, and can choose the wrong order."], "structure": {"cell": {"a": 10.692, "b": 6.047, "c": 5.06, "beta": 109.23}, "sites": [["In", "4i", 0.2795, 0, 0.8452], ["Rh", "2a", 0, 0, 0], ["Rh", "4h", 0, 0.2538, 0.5], ["O", "4i", 0.1065, 0, 0.4183], ["O", "4i", 0.3935, 0, 0.575], ["O", "8j", 0.1199, 0.2233, 0.9001]], "relaxed_in": "r²SCAN", "starting_structure": "a calculated one from the Alexandria database"}, "values": {"log_moment_slope_with_log_volume": 0.13, "hydrostatic_bulk_modulus_GPa": 170}, "ground_state": {"method": "r²SCAN", "program": "dft", "energy_above_hull_meV_per_atom": 50, "magnetic_order": "ferromagnetic"}, "notes_on_the_results": {"notes": ["With 2% less and more volume (steps of 0.02 in ln V), and the shape and atoms relaxed, in the same magnetic order, the pressure changes by +3.62 and −3.17 GPa, which is a bulk modulus of 170 GPa. Each 1% of volume changes a by 0.18%, b by 0.30% and c by 0.43%, and the angles too.", "The integral of the spin density's size, which is 0.08 μB per atom, changes by −0.27% when squeezed and by +0.25% when stretched, so d ln m/d ln V is 0.13. The net moment doesn't change."]}, "run_times": {"this_property": ["r²SCAN relaxation in a fixed cell, 9 runs (13 atoms, 576 k-points, spin-polarised): from 24 s to 2.0 min (both of those: 4 steps) on 16 vCPUs, summing to 10 min."]}}